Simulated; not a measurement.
{"formula": "La2Si4CN6", "space_group": "Pnma", "property": "lattice thermal conductivity", "of": {"temperature_K": 300}, "method": {"name": "harmonic phonons by finite displacements in r²SCAN", "program": "Our DFT code for the forces and phonopy 4.13 for the interpolation, with our own scripts for the force constants and sums", "known_error": "In our tests of r²SCAN, 11 of 136 crystals with a measured structure had an imaginary mode, and in 7 crystals whose lowest mode was at 20i to 73i cm⁻¹, VASP's lay within 9 cm⁻¹ of it."}, "notes": ["The remaining notes are on the crystal's structure and ground state.", "The gap in r²SCAN is typically 20 to 30% too narrow, by our tests."], "caution": "Some of these results are doubtful; see the notes after them.", "structure": {"cell": {"a": 10.179, "b": 6.014, "c": 10.551}, "sites": [["La", "4c", 0.05, 0.25, 0.1047], ["La", "4c", 0.4089, 0.25, 0.0612], ["Si", "4c", 0.0172, 0.25, 0.7399], ["Si", "4c", 0.2972, 0.25, 0.5758], ["Si", "8d", 0.2275, 0.0037, 0.3305], ["C", "4c", 0.2047, 0.25, 0.7369], ["N", "4c", 0.2693, 0.25, 0.2545], ["N", "4c", 0.4648, 0.25, 0.6069], ["N", "8d", 0.0548, 0.5206, 0.3335], ["N", "8d", 0.2225, 0.51, 0.9871]], "relaxed_in": "r²SCAN", "starting_structure": "a calculated one from the Materials Project"}, "values": {"conductivity_W_per_m_K": null}, "ground_state": {"method": "r²SCAN", "program": "our DFT code", "energy_above_hull_meV_per_atom": 0, "magnetic_order": "none"}, "notes_on_the_results": {"notes": ["No conductivity was calculated, since the Boltzmann equation needs every phonon to be real.", "There are imaginary modes at 4 of the 8 wavevectors that were calculated. The lowest calculated mode is 91i cm⁻¹ at Γ. It has 74% of its kinetic energy on N and 18% on La. N moves furthest. So the crystal would distort at 0 K, unless zero-point motion prevents it. Heat can make such a structure stable, which harmonic phonons can't show."]}, "run_times": {"this_property": ["Our DFT code, r²SCAN single point, 196 runs: from 21 s (52 atoms, 32 k-points) to 2.1 min (104 atoms, 16 k-points) on 16 vCPUs, summing to 3.4 h.", "Our DFT code, r²SCAN DFPT permittivity and Born charges with their ground state (52 atoms, 24 k-points, further k-points of its own for the field's response): 52 s on 16 vCPUs (AMD EPYC).", "phonopy, phonon spectrum and thermal properties from given force constants (52 atoms): 13 s on 4 vCPUs (AMD EPYC).", "phonopy, phonon density of states from given force constants (52 atoms): 4 s on 4 vCPUs (AMD EPYC).", "Together these used 55 vCPU-hours."]}}